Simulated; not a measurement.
{"formula": "RbNaMgTe2", "space_group": "I-4m2", "property": "effective masses", "method": {"name": "r²SCAN+rVV10 without spin–orbit coupling or phonons, as the bare bands' conductivity masses, averaged over each edge's carriers at 300 K", "program": "The DFT code and BoltzTraP2 26.3.1", "known_error": "In our tests against HSE06 with spin–orbit coupling, r²SCAN's mean masses were 8% off for the electrons of 12 semiconductors and 13% off for the holes of nine, which were mostly too light."}, "notes": ["A carrier's mass is the harmonic mean over directions.", "The distance to the next band is the least at one k-point, among the states within 0.1 eV of the edge.", "Spin–orbit coupling on its heavy atoms can change the masses markedly.", "Coordinates of k are in the reciprocal axes of the conventional cell.", "The remaining notes are on the crystal's structure and ground state.", "The gap in r²SCAN+rVV10 is typically 20 to 30% too narrow, by our tests.", "With spin–orbit coupling a gap in r²SCAN+rVV10 is usually too narrow, so it needn't be nearer the real one than the gap without."], "values": {"electron_mass_mₑ": 0.24, "electron_masses_by_direction_mₑ": {"in the ab plane": 0.23, "along c": 0.26}, "electron_density_of_states_mass_mₑ": 0.23, "effective_density_of_conduction_states_at_300_K_per_cm3": 2.8e+18, "conduction_bottom_at": "Γ", "distance_to_the_next_conduction_band_eV": 0.78, "hole_mass_mₑ": 0.91, "hole_masses_by_direction_mₑ": {"in the ab plane": 1.8, "along c": 0.45}, "hole_density_of_states_mass_mₑ": 2.6, "effective_density_of_valence_states_at_300_K_per_cm3": 1.1e+20, "valence_top_at": "near k = (0.17, 0.17, 0)", "distance_to_the_next_valence_band_eV": 0.18}, "structure": {"cell": {"a": 4.733, "c": 15.285}, "sites": [["Rb", "2a", 0, 0, 0], ["Na", "2c", 0, 0.5, 0.25], ["Mg", "2d", 0, 0.5, 0.75], ["Te", "4e", 0, 0, 0.3611]], "relaxed_in": "r²SCAN+rVV10", "starting_structure": "a calculated one from the Alexandria database"}, "ground_state": {"method": "r²SCAN+rVV10", "program": "dft", "energy_above_hull_meV_per_atom": 44, "magnetic_order": "none"}, "run_times": {"this_property": ["r²SCAN+rVV10 single point with band energies, 4 runs (5 atoms, 75 k-points): from 8 s (bands at 1 k-point) to 29 s (bands at 170 k-points) on 4 vCPUs (Intel Xeon), summing to 72 s.", "r²SCAN+rVV10 single point with band energies, 3 runs (5 atoms, 75 k-points): from 10 s (bands at 251 k-points) to 14 s (bands at 320 k-points) on 16 vCPUs (Intel Xeon), summing to 34 s.", "BoltzTraP2, band interpolation and Boltzmann transport (5 atoms, 4 bands, 607 irreducible k-points): 14 s on 4 vCPUs (AMD EPYC).", "Together these used 15 vCPU-minutes."]}}